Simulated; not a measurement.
{"formula": "Hf3NbC2N2", "space_group": "R-3m", "property": "optical response and colour of a metal", "method": {"name": "r²SCAN", "program": "dft", "known_error": "In our tests on 21 metals, its reflectance near 633 nm missed the measured one by 4 percentage points in the median, but by 19 to 28 in copper, TiN and AuAl₂, and in an earlier test by 38 in VN."}, "notes": ["The spectrum is that of independent particles, without local fields or spin–orbit coupling. The free electrons' damping isn't calculated, but taken as 0.1 eV. The transitions between bands are smeared by 0.1 eV, and their lifetimes, which would smooth peaks and dips, are left out.", "A reflectance is a flat surface's at normal incidence, and the colour is that of its mirror reflection in daylight. They and ε are means over polarisations. The film is free-standing and has that mean ε, and the sunlight is AM1.5G. The sphere is far smaller than the wavelength, and a value for a range is a mean over photon energy. The dip is the lowest clear local minimum from 390 to 750 nm, and its place is only rough.", "The lowest plasmon is taken as the first energy at which ε₁ rises through zero with an ε₂ under 2, or under 5 if that zero is sharp. The strongest peak of energy loss can lie far higher."], "values": {"unscreened_plasma_energy_of_free_electrons_eV": 6.3, "least_unscreened_plasma_energy_over_polarisations_eV": 5.33, "polarisation_of_plasmon_and_onset": "across c", "lowest_plasmon_eV": 2.48, "interband_onset_eV": null, "width_of_clear_window_above_plasmon_eV": 0.0, "reflectance_percent": {"450 nm": 18, "550 nm": 55, "633 nm": 80, "650 nm": 82}, "permittivity_at_633_nm": {"ε1": -7.8, "ε2": 3.1}, "dip_in_reflectance": {"wavelength_nm": 460, "reflectance_percent": 18}, "interband_ε2": {"0.5 eV": 46, "0.75 eV": 40, "1 eV": 29, "1.25 eV": 12, "1.5 eV": 5.8, "2 eV": 2.5, "3 eV": 3.5, "5 eV": 9.5}, "plasmonic_quality_−ε1/ε2_at_633_nm": 2.5, "colour_CIELAB": {"L*": 79, "a*": 14, "b*": 48, "C*": 50}, "sunlight_absorbed_by_an_opaque_piece_percent": 31, "daylight_through_a_10_nm_film_percent": 71, "width_of_hyperbolic_range_eV": 0.0, "absorption_of_a_small_sphere_in_water_um2_per_um3": {"400 to 700 nm": 37, "700 to 1350 nm": 2.6}, "mean_interband_ε2_from_800_to_2500_nm": 25}, "structure": {"cell": {"a": 3.218, "c": 31.453}, "sites": [["Hf", "3a", 0, 0, 0], ["Hf", "6c", 0, 0, 0.2479], ["Nb", "3b", 0, 0, 0.5], ["C", "6c", 0, 0, 0.1253], ["N", "6c", 0, 0, 0.374]], "relaxed_in": "r²SCAN", "starting_structure": "a calculated one, made by putting other elements into a structure from the Materials Project or the Crystallography Open Database and relaxing it with the learned potential PET-OMat"}, "ground_state": {"method": "r²SCAN", "program": "dft", "energy_above_hull_meV_per_atom": 14, "magnetic_order": "none"}, "notes_on_the_results": {"notes": ["The free electrons' plasma energy is 6.30 eV (6.7 across c and 5.3 along c). The plasmon is given for light polarised across c, where the crystal conducts best. With the transitions between bands, the lowest plasmon lies at 2.48 eV, where that polarisation's ε₁ rises through zero and ε₂, with the free electrons' part, is 2.4. With such a loss a zero counts only if its width is under a fifth of its energy, and this one's width is 0.48 eV. By axis, the lowest plasmons are: 2.48 eV across c and none under 8 eV (a zero at 2.47 eV is too damped) along c.", "Up to 8 eV, the mean ε₂ of the transitions between bands has a local peak of 11 at 5.7 eV. For light polarised across c, the ε₂ of the transitions between bands is already over 1 at 0.3 eV, the lowest energy that is looked at, so no onset is given. It is over 1 at the plasmon, so no clear window, in which it would stay under 1, opens there.", "At 633 nm, depending on the polarisation, it reflects 82% across c and 76% along c, a contrast of 5 points by the unrounded values.", "Between 0.5 and 5 eV, a small sphere of it in water absorbs with its most prominent peak at 2.20 eV, where its cross-section for each volume is 98 μm² per μm³ and ε is −3.5 + 2.1i for the polarisation that absorbs most. The sphere's plasmon needs ε₁ near −3.5 and a small ε₂.", "From 5.84 eV to 6.17 eV, ε₁ is negative for one polarisation and positive for another. But to count as hyperbolic it has to be larger in size than ε₂ in both, and no such range is 0.05 eV wide. Within that stretch it comes nearest at 5.96 eV, where ε is 2.3 + 9.2i across c and −0.76 + 9.7i along c."]}, "run_times": {"this_property": ["r²SCAN single point with independent-particle optics (8 atoms, 675 k-points, 51 empty bands, k·p interpolation between the k-points): 16 min on 4 vCPUs (AMD EPYC)."]}}